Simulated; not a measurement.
{"formula": "Ba2VO4", "space_group": "P2_1/c", "property": "Raman spectrum", "method": {"name": "harmonic modes at Γ, from force constants by displacements in r²SCAN+U", "program": "The DFT code, with our own scripts for the modes and their symmetries", "known_error": "In our tests on 11 magnets with a gap, ten of them with a U, half of 62 measured Raman lines were met within 1.2%, and nine in ten within 3.8%."}, "notes": ["Only a few kinds of bond are examined in naming a mode's motion, so it may also stretch others.", "Scattering by magnons is left out.", "The remaining notes are on the crystal's structure and ground state.", "r²SCAN+U can choose the wrong magnetic order, or give one to a crystal that really has none.", "A U can give moments to a compound with one d electron that really has none, as it does the metal SrVO₃, and VO₂, whose ions really pair."], "caution": "The crystal's structure or ground state is in some doubt; see the notes after the results.", "structure": {"cell": {"a": 6.129, "b": 7.689, "c": 11.644, "beta": 117.86}, "sites": [["Ba", "4e", 0.0265, 0.0043, 0.3029], ["Ba", "4e", 0.3155, 0.6565, 0.5751], ["V", "4e", 0.3401, 0.2193, 0.5816], ["O", "4e", 0.1421, 0.178, 0.1353], ["O", "4e", 0.2468, 0.174, 0.9268], ["O", "4e", 0.2904, 0.5078, 0.0824], ["O", "4e", 0.3358, 0.7406, 0.3314]], "relaxed_in": "r²SCAN+U (U = 1 eV on V)", "starting_structure": "a calculated one from the Materials Project"}, "values": {"lines_allowed_by_symmetry": 42, "strongest_line_cm-1": null, "strongest_line_percent_of_area": null, "strongest_line_efficiency_1e-9_per_cm_per_sr": null, "total_efficiency_1e-9_per_cm_per_sr": null, "lines": [{"frequency_cm-1": 60, "symmetry": "Ag", "kinetic_energy_and_motion": "Ba 72%, O 22%"}, {"frequency_cm-1": 61, "symmetry": "Bg", "kinetic_energy_and_motion": "Ba 85%"}, {"frequency_cm-1": 72, "symmetry": "Ag", "kinetic_energy_and_motion": "Ba 82%, O 15%"}, {"frequency_cm-1": 75, "symmetry": "Bg", "kinetic_energy_and_motion": "Ba 93%"}, {"frequency_cm-1": 81, "symmetry": "Ag", "kinetic_energy_and_motion": "Ba 87%"}, {"frequency_cm-1": 82, "symmetry": "Bg", "kinetic_energy_and_motion": "Ba 80%"}, {"frequency_cm-1": 85, "symmetry": "Bg", "kinetic_energy_and_motion": "Ba 86%"}, {"frequency_cm-1": 85, "symmetry": "Ag", "kinetic_energy_and_motion": "Ba 93%"}, {"frequency_cm-1": 91, "symmetry": "Ag", "kinetic_energy_and_motion": "Ba 86%"}, {"frequency_cm-1": 101, "symmetry": "Ag", "kinetic_energy_and_motion": "Ba 89%"}, {"frequency_cm-1": 106, "symmetry": "Ag", "kinetic_energy_and_motion": "O 59%, Ba 34%"}, {"frequency_cm-1": 108, "symmetry": "Bg", "kinetic_energy_and_motion": "Ba 89%"}, {"frequency_cm-1": 128, "symmetry": "Bg", "kinetic_energy_and_motion": "Ba 57%, O 36%"}, {"frequency_cm-1": 139, "symmetry": "Bg", "kinetic_energy_and_motion": "O 84%; turns VO₄ groups"}, {"frequency_cm-1": 145, "symmetry": "Ag", "kinetic_energy_and_motion": "O 85%; turns VO₄ groups"}, {"frequency_cm-1": 153, "symmetry": "Ag", "kinetic_energy_and_motion": "O 57%, V 26%, Ba 16%; shifts VO₄ groups"}, {"frequency_cm-1": 155, "symmetry": "Bg", "kinetic_energy_and_motion": "O 62%, Ba 31%"}, {"frequency_cm-1": 160, "symmetry": "Ag", "kinetic_energy_and_motion": "O 65%, V 31%; shifts VO₄ groups"}, {"frequency_cm-1": 160, "symmetry": "Bg", "kinetic_energy_and_motion": "O 49%, Ba 33%, V 18%"}, {"frequency_cm-1": 170, "symmetry": "Bg", "kinetic_energy_and_motion": "O 56%, V 28%, Ba 16%; shifts VO₄ groups"}, {"frequency_cm-1": 172, "symmetry": "Ag", "kinetic_energy_and_motion": "O 53%, V 34%; shifts VO₄ groups"}, {"frequency_cm-1": 183, "symmetry": "Ag", "kinetic_energy_and_motion": "O 85%; turns VO₄ groups"}, {"frequency_cm-1": 187, "symmetry": "Bg", "kinetic_energy_and_motion": "O 66%, V 28%"}, {"frequency_cm-1": 204, "symmetry": "Bg", "kinetic_energy_and_motion": "O 73%, V 24%; turns VO₄ groups"}, {"frequency_cm-1": 241, "symmetry": "Ag", "kinetic_energy_and_motion": "O 94%; bends VO₄ groups"}, {"frequency_cm-1": 257, "symmetry": "Bg", "kinetic_energy_and_motion": "O 90%; bends VO₄ groups"}, {"frequency_cm-1": 300, "symmetry": "Bg", "kinetic_energy_and_motion": "O 90%; bends VO₄ groups"}, {"frequency_cm-1": 301, "symmetry": "Ag", "kinetic_energy_and_motion": "O 80%, V 19%; bends VO₄ groups"}, {"frequency_cm-1": 311, "symmetry": "Ag", "kinetic_energy_and_motion": "O 90%; bends VO₄ groups"}, {"frequency_cm-1": 319, "symmetry": "Bg", "kinetic_energy_and_motion": "O 92%; bends VO₄ groups"}, {"frequency_cm-1": 338, "symmetry": "Bg", "kinetic_energy_and_motion": "O 77%, V 21%; bends VO₄ groups"}, {"frequency_cm-1": 344, "symmetry": "Ag", "kinetic_energy_and_motion": "O 80%, V 19%; bends VO₄ groups"}, {"frequency_cm-1": 360, "symmetry": "Ag", "kinetic_energy_and_motion": "O 76%, V 22%; bends VO₄ groups"}, {"frequency_cm-1": 370, "symmetry": "Bg", "kinetic_energy_and_motion": "O 82%, V 16%; bends VO₄ groups"}, {"frequency_cm-1": 595, "symmetry": "Ag", "kinetic_energy_and_motion": "O 74%, V 26%; stretches V–O antisymmetrically"}, {"frequency_cm-1": 625, "symmetry": "Bg", "kinetic_energy_and_motion": "O 74%, V 26%; stretches V–O antisymmetrically"}, {"frequency_cm-1": 658, "symmetry": "Bg", "kinetic_energy_and_motion": "O 68%, V 32%; stretches V–O antisymmetrically"}, {"frequency_cm-1": 660, "symmetry": "Ag", "kinetic_energy_and_motion": "O 69%, V 31%; stretches V–O antisymmetrically"}, {"frequency_cm-1": 689, "symmetry": "Ag", "kinetic_energy_and_motion": "O 67%, V 32%; stretches V–O antisymmetrically"}, {"frequency_cm-1": 708, "symmetry": "Bg", "kinetic_energy_and_motion": "O 69%, V 31%; stretches V–O antisymmetrically"}, {"frequency_cm-1": 756, "symmetry": "Bg", "kinetic_energy_and_motion": "O 99%; stretches V–O symmetrically"}, {"frequency_cm-1": 757, "symmetry": "Ag", "kinetic_energy_and_motion": "O 100%; stretches V–O symmetrically"}], "optical_modes_by_where_symmetry_allows_them": {"Raman": "21Ag + 21Bg", "infrared": "20Au + 19Bu"}}, "ground_state": {"method": "r²SCAN+U", "program": "dft", "energy_above_hull_meV_per_atom": 0, "magnetic_order": "ferromagnetic", "kind_of_order_is_decided_in_this_method": false}, "notes_on_the_results": {"notes": ["The lines' areas aren't calculated. The DFT code gives a magnet's only in a GGA, and in PBEsol without a U this one has no gap, or almost none.", "A separate calculation of its harmonic spectrum, by frozen waves, found no imaginary mode at its own wavevectors.", "The remaining notes are on the crystal's structure and ground state.", "The lowest calculated mixture of competing phases rests on the fitted energy of V, with which that metal's compounds are usually off by 0.1 eV for each of its atoms, and seldom by over 0.3. Alloys and other metal-rich compounds of V are left out in r²SCAN+U, and one of them might lower the mixture.", "The magnetic order is undecided, since the lowest states are too close to rank with confidence.", "The gap depends on the order: in r²SCAN+U and on the same k-points, another state, with opposed spins and no net moment, has a gap that is 0.11 eV wider."]}, "run_times": {"this_property": ["r²SCAN+U finite-difference Γ-point phonons with their ground state, 2 runs (28 atoms, spin-polarised): 57 min (48 k-points) and 3.1 h (200 k-points) on 16 vCPUs (AMD EPYC).", "PBEsol single point (28 atoms, 24 k-points, spin-polarised): 16 s on 4 vCPUs (AMD EPYC).", "Together these used 64 vCPU-hours."]}}